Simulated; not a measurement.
{"property": "capture of carriers at a defect's level", "host": "Hf₀.₅Zr₀.₅O₂ in hafnia's polar orthorhombic form, with Hf and Zr in alternate (001) planes", "formula": "HfZrO4", "space_group": "Pc", "defect": "N on a site of O next to Y on a site of Hf", "symbol": "N_O–Y_Hf", "level": "(0/-1)", "lies_on": "site 1 of O's 4 kinds (1 Hf and 2 Zr at a mean 2.11 Å in the crystal)", "series": ["Capture at the levels of N_O–Y_Hf in Hf₀.₅Zr₀.₅O₂ in hafnia's polar orthorhombic form, with Hf and Zr in alternate (001) planes", "Capture at the (0/-1) level of N_O in Hf₀.₅Zr₀.₅O₂ in hafnia's polar orthorhombic form, with Hf and Zr in alternate (001) planes, alone and with a neighbouring defect", "Capture at the (0/-1) level of Y_Hf in Hf₀.₅Zr₀.₅O₂ in hafnia's polar orthorhombic form, with Hf and Zr in alternate (001) planes, alone and with a neighbouring defect"], "method": "Every value is calculated by DFT, and not measured, in our plane-wave PAW DFT code. Each is under its method's name: the screened hybrid HSE06; DD-r²SCAN, which is r²SCAN with a share of 1/ε∞ = 0.205 of unscreened exact exchange; the middle-range hybrid HISS; or plain r²SCAN, whose gap is too narrow. The cell has 144 sites, on r²SCAN's lattice, with one mean-value k-point and smooth cutoffs centred on 510 eV (HSE06 and HISS) and 540 eV (DD-r²SCAN and r²SCAN). Each charge's start came from a search of many sites, shapes and spins in r²SCAN and HSE06, on an earlier build. HSE06 relaxed those starts. To find two states that a downhill path joins, one charge's structure is then given the other charge and relaxed. Each method relaxed both states at those spins, and followed each along the line through the minima, with closed shells kept unpolarised. Lower electronic states were searched for at both minima's structures, and not at the other points. The points take a looser SCF tolerance than the default, which moved a test's energy by under 0.2 meV. Where the carrier leaves its orbital on the defect, the difference of the two curves is extended as a straight line. Levels have Kumagai and Oba's correction (Phys. Rev. B 89, 195205), and count from that method's own band edges. The ions beyond the cell are added, as a second vibration that a point charge displaces, to the relaxation energies, Huang–Rhys factors, light, barriers and cross-sections. Cross-sections follow Alkauskas, Yan and Van de Walle (Phys. Rev. B 90, 075202), on each method's anharmonic curves. All take HSE06's electron–phonon coupling with the bands within 26 meV of the edge, uncorrected for the cell's charge, and a point charge's Sommerfeld factor at HSE06's harmonic mean mass. That analysis is by our own code. There is no spin–orbit coupling, dispersion term, vibrational entropy or narrowing of the gap by vibrations.", "lab_check": {"result": "This kind missed most of the marks that were set before it was compared with measurements. Only its levels passed. The figures are HSE06's, mostly for Si, Ge and GaN, and no gate oxide or silicon nitride was checked.", "levels": "Passed in HSE06 and DD-r²SCAN, and missed in the other two. 55 of 57 were found, and missed by 0.13 eV on average (10% of the gap), and by up to 0.67. DD-r²SCAN's missed by 0.13, HISS's by 0.18 and r²SCAN's by 0.28. Differences within a host missed by 0.14 eV, which is 90% of their mean size, though those over 0.2 eV had the right sign in 93% of pairs. The only three in oxides (Ga₂O₃ and ZnO) were all about 0.4 eV too shallow (34 to 71% of their depth). HSE06's gaps of GaN and AlN are 8% too narrow, and the other hybrids' 5 to 16% too wide. Oxides' gaps may be further off.", "relaxation_energies": "Missed. 20 were too large by 0.17 eV on average (53% of the measured mean), as an offset and not a factor, and the other hybrids' were larger still. In GaN about 0.07 eV of that comes from how the measured ones are defined. Changes within a host were good to 28%, and those over 0.1 eV had the right sign in 96% of pairs. Ten phonon energies were 37% too low, largely as they leave out the ions beyond the cell.", "light": "Missed. All 16 energies were too low, by 0.45 eV on average (17%; DD-r²SCAN's missed by 12% and HISS's by 11%) and by up to 1.3 in ZnO, though changes over 0.2 eV within a host all had the right sign. Ten widths in GaN were within 11% on average, but their order was unreliable.", "cross_sections": "Missed badly. 30 of 44 got a value. The 16 that release under three times their relaxation energy were off by a median factor of 10, and by up to 10⁵. The other 14 were off by a median factor of about 6,000, and by up to 10¹⁰ or more, nearly all too low, as were all 7 at attractive centres.", "barriers": "Missed. The cross-sections' own had a value for only 11, which missed by 0.02 eV on average, or as much as their size. Of the 16 classical barriers on the curves, 8 were under 0.1 eV, and the rest were 0.12 to 2.3 eV. So a high barrier or a small cross-section here doesn't show that the real capture is slow."}, "known_error": "A random sample, of 69 levels of 25 defects, was repeated in HSE06 in a cell about twice as large, at one k-point. In gaps over 2 eV the levels moved by 0.3% of the gap on average, the relaxation energies by 1.5% of their mean and the barriers by 5% of theirs. In narrower gaps those were 1.3%, 7% and 27%, the last mostly in a few cases. Cross-sections typically moved under twofold, but at worst by over 10⁵ (in Ge). By the later, fuller set of those repeats, about one in nine distances between the minima, and one in seven Huang–Rhys factors, moved by 10% or more. Searching 26 crossings in all coordinates changed their barriers by about 20% of their mean, and lowered 5 by over 0.1 eV. In a small cell, VASP's HSE06 repeated 172 sums of the two relaxation energies to 0.3% of their mean in the wider gaps, and to 0.5% in the narrower. In one more it ended in another electronic state, and was 55% higher. A barrier that rests on an extended curve is rough. Searching 61 defects again, with three times the random moves, found a lower state at 7 of their 183 stable charges (4%).", "definitions": "Q is the mass-weighted distance along the straight line from the higher charge's minimum (x = 0) to the lower's (x = 1). A charge's relaxation energy is its energy at the other's structure above its own minimum. Its phonon energy is from the cell's curvature along Q about that minimum, and its Huang–Rhys factor counts the phonons in its relaxation. A barrier on the curves is the least classical energy at which the two states meet, with the carrier at its band's edge. Tunnelling or a crossing off the line can make a real activation energy far lower, and a repulsive centre's field adds to it. Marcus's is (released − λ)²/4λ, for the mean relaxation energy λ, where the two are within twofold. A capture is inverted if it releases more than the final charge's relaxation energy. Light's energies are vertical ones, between the level and that band's edge. They're given where they lie in the gap and both charges keep the carrier on the defect, and don't show that it glows. A width is at half height, for a Gaussian. It takes one vibration along the line for all those in the cell, and so is narrower than they would give wherever soft and stiff ones both take part. A cross-section is for direct capture by many phonons alone, into one final structure, and is the coefficient over √(3kT/m), with the density-of-states mass. It leaves out capture through excited or hydrogen-like states, other vibrations, Auger capture and light, so a real one can be far larger. The carrier is taken to be in its band, though many oxides trap holes by themselves. A host's atom between the sites, with an empty site beside it, has sometimes just swung aside by about 1 Å, with its bonds whole. A small v is a vacancy.", "notes_with_values_in_HSE06_unless_they_name_another_method": ["In this host HSE06 traps a hole with no defect, about 0.35 eV from its band's edge. So a defect binds one only by as much as its level is deeper than that.", "Some of these results are doubtful; see the notes after them."], "band_gap_eV": {"HSE06": 5.62, "DD-r²SCAN": 6.33, "HISS": 6.49, "r²SCAN": 4.47}, "level_above_valence_band_eV": {"HSE06": 2.32, "DD-r²SCAN": 2.43, "HISS": 2.76, "r²SCAN": 1.31}, "distance_between_the_minima_u½Å": {"HSE06": 5.18, "DD-r²SCAN": 5.15, "HISS": 5.25, "r²SCAN": 5.03}, "longest_move_of_an_atom_Å": {"HSE06": 0.66, "DD-r²SCAN": 0.65, "HISS": 0.69, "r²SCAN": 0.61}, "part_of_each_relaxation_energy_from_ions_beyond_the_cell_eV": 0.29, "states": [{"charge": 0, "net_spin_μB": 0, "structure_in_HSE06": "One N lies 0.58 Å from a 3-fold site of O, with 1 O at 1.50 Å, 2 Zr at 2.14 to 2.15 Å, 1 Y at 2.40 Å and 1 Hf at 2.84 Å. One Y lies on a 7-fold site of Hf, with 7 O at 2.17 to 3.01 Å and 1 N at 2.40 Å. Those two atoms are 2.40 Å apart. Of the host's other atoms, these have drawn apart: Zr–O from 2.16 to 2.93 Å.", "relaxation_energy_eV": {"HSE06": 2.44, "DD-r²SCAN": 2.41, "HISS": 2.68, "r²SCAN": 1.81}, "phonon_energy_meV": {"HSE06": 66, "DD-r²SCAN": 65, "HISS": 70, "r²SCAN": 60}, "Huang_Rhys_factor": {"HSE06": 36.0, "DD-r²SCAN": 36.0, "HISS": 38.0, "r²SCAN": 29.0}}, {"charge": -1, "net_spin_μB": 1, "structure_in_HSE06": "One N lies on a 3-fold site of O, with 2 Zr at 2.07 to 2.14 Å, 1 Y at 2.32 Å and 2 O at 2.60 to 2.66 Å. One Y lies on a 7-fold site of Hf, with 6 O at 2.16 to 2.36 Å and 1 N at 2.32 Å. Those two atoms are 2.32 Å apart.", "relaxation_is_a_rough_one_from_an_extended_curve_in": "r²SCAN", "relaxation_energy_eV": {"HSE06": 3.52, "DD-r²SCAN": 3.82, "HISS": 3.94, "r²SCAN": 3.71}, "phonon_energy_meV": {"HSE06": 36, "DD-r²SCAN": 36, "HISS": 38, "r²SCAN": 35}, "Huang_Rhys_factor": {"HSE06": 94.0, "DD-r²SCAN": 100.0, "HISS": 100.0, "r²SCAN": 100.0}}], "electron_capture": {"reaction": "N_O–Y_Hf(0) + e⁻ → N_O–Y_Hf(-1)", "centre": "neutral", "energy_released_eV": {"HSE06": 3.3, "DD-r²SCAN": 3.9, "HISS": 3.73, "r²SCAN": 3.16}, "barrier_rests_on_an_extended_curve_in": "HSE06, DD-r²SCAN, HISS and r²SCAN", "barrier_on_the_curves_eV": {"HSE06": 0.05, "DD-r²SCAN": 0.01, "HISS": 0.06, "r²SCAN": 0.04}, "Marcus's_barrier_eV": {"HSE06": 0.01, "DD-r²SCAN": 0.05, "HISS": 0.01}, "emitted_light_eV": {"DD-r²SCAN": 0.09}, "absorbed_light_that_frees_the_carrier_eV": {"DD-r²SCAN": 6.31, "HISS": 6.41}, "doubts_on_the_cross_section": "In HSE06, HISS and r²SCAN the curves cross close to the minimum at which the coupling was taken, where a coupling that is linear in the move vanishes, so the cross-section may be off tenfold or more, mostly by being too small. The coupling was taken at a minimum beyond the stretch over which the curves follow one orbital, so it may be another orbital's.", "direct_multiphonon_cross_section_at_300_K_cm²": {"HSE06": 2.7e-15, "HISS": 2.1e-15, "r²SCAN": 3.2e-15}, "its_range_among_the_hybrids_in_decades": 0.1, "in_HSE06": {"coupling_eV_per_u½Å": 0.21, "coupling_taken_at": "N_O–Y_Hf(0)", "Sommerfeld_factor_at_300_K": 1.0, "coefficient_at_300_K_cm³_per_s": 2.4e-08, "cross_section_cm²": {"150 K": 3.1e-15, "450 K": 2.7e-15}, "its_activation_energy_near_300_K_eV": 0.0}}, "hole_capture": {"reaction": "N_O–Y_Hf(-1) + h⁺ → N_O–Y_Hf(0)", "centre": "attractive", "energy_released_eV": {"HSE06": 2.32, "DD-r²SCAN": 2.43, "HISS": 2.76, "r²SCAN": 1.31}, "barrier_on_the_curves_eV": {"HSE06": 0.01, "DD-r²SCAN": 0.0, "HISS": 0.0}, "Marcus's_barrier_eV": {"HSE06": 0.04, "DD-r²SCAN": 0.04, "HISS": 0.02}, "emitted_light_eV": {"HISS": 0.08}, "absorbed_light_that_frees_the_carrier_eV": {"DD-r²SCAN": 6.24}, "doubts_on_the_cross_section": "The coupling was taken at a minimum beyond the stretch over which the curves follow one orbital, so it may be another orbital's. A value over 1.7e-14 cm² passes what s-wave scattering allows at 300 K, so it only shows that the capture is very fast.", "direct_multiphonon_cross_section_at_300_K_cm²": {"HSE06": 3.1e-13, "DD-r²SCAN": 3.3e-13, "HISS": 2.9e-13, "r²SCAN": 3.3e-15}, "its_range_among_the_hybrids_in_decades": 0.1, "in_HSE06": {"coupling_eV_per_u½Å": 0.018, "coupling_taken_at": "N_O–Y_Hf(0)", "Sommerfeld_factor_at_300_K": 9.0, "coefficient_at_300_K_cm³_per_s": 2.3e-06, "cross_section_cm²": {"150 K": 6.8e-13, "450 K": 1.9e-13}, "its_activation_energy_near_300_K_eV": -0.03}}, "agreement_between_methods": {"the_level_lies": {"in the gap's lower half": "HSE06, DD-r²SCAN, HISS and r²SCAN"}, "the_lower_barrier_on_the_curves_is": {"neither, within 0.05 eV or both too high": "HSE06 and DD-r²SCAN", "the hole's": "HISS", "the electron's": "r²SCAN"}, "the_electron's_capture_is": {"not inverted": "HSE06, HISS and r²SCAN", "inverted": "DD-r²SCAN"}, "the_hole's_capture_is": {"not inverted": "HSE06 and r²SCAN", "inverted": "DD-r²SCAN and HISS"}, "range_of_λ_among_the_hybrids_as_percent_of_its_mean": 10}, "atoms_in_HSE06": {"orbital_that_takes_the_carrier": "By Löwdin's projections at x = 0.5 and one k-point, which can make like atoms differ, it has 55% on N1 (mostly p), 23% on O1 (mostly p) and 5% on Zr1 (mostly d), and 1% on the half of the atoms that is furthest from the defect.", "bonds_and_near_distances_that_change_most_Å_from_0_to_-1": ["O1–N1 1.500 → 2.604", "Zr3–O1 2.931 → 2.183", "Hf1–N1 2.835 → 3.254", "O9–Y1 3.006 → 3.219", "O10–Zr2 2.123 → 2.238", "O11–Hf1 2.166 → 2.273"], "columns": "atom | place at x = 0, in Å from the defect's middle | move to x = 1, in Å | moments at x = 0 and 1, in μB | Bader charges likewise", "nearest_atoms": ["N1 | 0.51 0.62 0.89 | -0.41 -0.23 0.14 | 0.00 0.72 | -1.02 -1.28", "Y1 | -0.51 -0.62 -0.89 | -0.02 -0.04 -0.05 | 0.00 0.03 | 2.26 2.25", "O1 | 1.96 0.96 0.82 | 0.66 0.05 0.07 | 0.00 0.06 | -0.97 -1.36", "Zr1 | -0.84 2.11 1.63 | -0.04 0.01 0.02 | 0.00 0.04 | 2.69 2.67", "Zr2 | 1.79 -0.88 1.72 | 0.03 0.17 -0.07 | 0.00 0.02 | 2.67 2.69", "O2 | -1.47 1.11 -1.76 | 0.00 0.01 0.03 | 0.00 0.00 | -1.38 -1.38", "O3 | -1.93 -1.73 0.43 | -0.02 0.01 -0.02 | 0.00 0.01 | -1.39 -1.39", "O4 | 1.24 0.45 -1.85 | 0.06 -0.04 0.11 | 0.00 0.01 | -1.36 -1.38", "O5 | 0.62 -2.10 -2.22 | 0.01 -0.02 -0.02 | 0.00 0.00 | -1.40 -1.40", "O6 | 0.74 -2.12 0.42 | 0.04 0.03 -0.02 | 0.00 0.01 | -1.39 -1.39", "O7 | -2.15 -1.74 -2.21 | -0.02 -0.01 -0.02 | 0.00 0.00 | -1.39 -1.39", "O8 | 0.75 3.17 0.31 | -0.02 -0.14 0.05 | 0.00 0.02 | -1.37 -1.39", "Hf1 | 2.03 2.08 -1.01 | 0.10 -0.05 0.09 | 0.00 0.01 | 2.76 2.77", "O9 | -2.42 0.94 0.82 | -0.17 0.08 0.06 | 0.00 0.03 | -1.39 -1.37", "O10 | 0.51 -2.06 2.94 | 0.02 0.03 -0.02 | 0.00 0.01 | -1.38 -1.39", "O11 | 0.52 3.07 -2.20 | 0.01 -0.03 0.02 | 0.00 0.00 | -1.39 -1.39", "Zr3 | 4.52 2.09 1.70 | -0.11 -0.07 -0.07 | 0.00 0.00 | 2.71 2.73"]}, "curves_in_HSE06": {"columns": "x | Q in u½Å | the cell's energy in eV above its own minimum, of N_O–Y_Hf(0) | of N_O–Y_Hf(-1). Brackets mark a point that the curve leaves out, as one charge's electrons are changing their state there or before it, and a dash one that wasn't obtained.", "points": ["-0.33 | -1.70 | 2.676 | –", "-0.26 | -1.36 | 1.458 | –", "-0.19 | -0.98 | 0.625 | –", "-0.14 | -0.73 | 0.314 | (3.646)", "0.00 | 0.00 | 0.000 | (3.230)", "0.17 | 0.86 | 0.232 | 2.487", "0.33 | 1.73 | 0.682 | 1.555", "0.50 | 2.59 | 1.148 | 0.857", "0.67 | 3.45 | 1.545 | 0.388", "0.83 | 4.31 | 1.866 | 0.102", "1.00 | 5.18 | 2.155 | 0.000", "1.20 | 6.20 | 2.575 | 0.175", "1.36 | 7.04 | 3.134 | 0.642", "1.51 | 7.81 | 3.979 | 1.449", "1.65 | 8.54 | 5.197 | 2.657"]}, "host_crystal": {"primitive_cell_Å": ["0.0000 5.0511 0.0000", "-0.0077 0.0000 5.0781", "5.2654 0.0000 -0.0080"], "supercell_matrix": [[-2, 1, -1], [1, -2, -1], [-1, -2, 1]], "nearest_image_Å": 12.5, "means_over_directions_in_r²SCAN": {"optical_permittivity": 4.88, "static_permittivity": 23.6, "mean_longitudinal_optical_phonon_meV": 83}, "masses_of_one_band_and_valley_in_HSE06": {"electron": {"density_of_states": 1.8, "harmonic_mean": 1.8}, "hole": {"density_of_states": 2.5, "harmonic_mean": 1.7}}}, "notes_on_the_results": {"notes_with_values_in_HSE06_unless_they_name_another_method": ["At the other charge's structure N_O–Y_Hf(0) has a lower electronic state than the one whose values are given: by 0.65 eV in HSE06 (net spin 2 μB), 0.60 eV in DD-r²SCAN (net spin 0 μB), 0.91 eV in HISS (net spin 2 μB) and 0.49 eV in r²SCAN (net spin 2 μB).", "This N_O–Y_Hf(-1) lies 0.05 eV above the lowest that was found at that charge, which lies on site 2 of O's 4 kinds (2 Hf and 1 Zr at a mean 2.11 Å in the crystal). The level between the two charges' lowest states, which needs a change of site, is at 2.26 eV from the valence band's edge.", "N_O–Y_Hf(-1) is never the lowest charge (a negative U), by at least 0.11 eV: 0 and -2 are equal at 2.16 eV from the valence band's edge, though their lowest states and its own aren't all on one kind of site.", "In the search for starts this pair at -1 lay above its separated parts at every Fermi level, so there it isn't bound, and would last only while they can't move.", "In HSE06, DD-r²SCAN and HISS the carrier changes its orbital on the defect between the minima. The curves keep to one orbital, so barriers beyond that change are less sure.", "In HSE06, DD-r²SCAN, HISS and r²SCAN an atom moves by over 0.6 Å, so one straight vibration describes the change only roughly."]}, "run_times": ["HSE06 relaxation and search for lower electronic states in our DFT code, 3 runs (144 atoms): 37 to 47 s each on one H100.", "HSE06 in our DFT code: both charges' relaxations, the points of both curves, and the searches for lower electronic states (144 atoms): 293 s on one H100.", "HSE06 relaxation of the perfect supercell, and band edges in the primitive cell, in our DFT code (144 atoms): 24 s on one H200.", "HSE06 electron–phonon couplings with the band edges in our DFT code (144 atoms): 62 s on one H100.", "DD-r²SCAN in our DFT code: both charges' relaxations, the points of both curves, and the searches for lower electronic states (144 atoms): 349 s on one H100.", "DD-r²SCAN relaxation of the perfect supercell, and band edges in the primitive cell, in our DFT code (144 atoms): 24 s on one H200.", "HISS in our DFT code: both charges' relaxations, the points of both curves, and the searches for lower electronic states (144 atoms): 371 s on one H100.", "HISS relaxation of the perfect supercell, and band edges in the primitive cell, in our DFT code (144 atoms): 34 s on one H200.", "r²SCAN in our DFT code: both charges' relaxations, the points of both curves, and the searches for lower electronic states (144 atoms): 1,216 s on 32 vCPUs (Intel Xeon 6975P-C).", "r²SCAN relaxation of the perfect supercell, and band edges in the primitive cell, in our DFT code (144 atoms): 17 s on 32 vCPUs (AMD EPYC)."]}